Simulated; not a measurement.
{"formula": "C8HCsN4O2", "space_group": "P-1", "property": "Seebeck coefficient against doping and temperature", "of": {"carriers": "electrons"}, "method": {"name": "Boltzmann equation at a constant relaxation time, on HSE06's bands with spin–orbit coupling, as our own script fitted them to its levels and r²SCAN's", "program": "The DFT code and BoltzTraP2 26.3.1", "known_error": "In our only tests with gaps over 1 eV in r²SCAN, on three oxides and TiCoSb, whose gaps reach 2.2 eV, it fell short of all 14 measured coefficients, typically by a third. Our checks add no k-points between the lines that a note describes, so a value can occasionally be off by several times what they show, above all where many bands cross near an edge, as in a supercell."}, "notes": ["Each mass is that of one parabolic band with as many electrons and the same conductivity or Seebeck coefficient.", "While one sign of carrier conducts, the coefficient depends on how the relaxation time changes with energy, and not on its length. The second set of values has scattering in proportion to the density of states, which in doped crystals missed measurements by more, nearly always falling short, and sometimes had the wrong sign.", "The highest power factor is sought among the dopings of 10¹⁷ to 10²¹ per cm³ that give the coefficient the carriers' own sign, and leave the Fermi level within 0.5 eV of the gap.", "Doping only moves the Fermi level in the static crystal's bands, which is crude at 10²¹ per cm³. Phonon drag and polarons are left out, and whether the crystal can be so doped or so heated isn't calculated.", "The remaining notes are on the crystal's structure and ground state.", "The gap in r²SCAN+rVV10 is typically 20 to 30% too narrow, by our tests."], "caution": "Some of these results are doubtful; see the notes after them.", "structure": {"cell": {"a": 5.764, "b": 9.14, "c": 9.447, "alpha": 111.22, "beta": 89.5, "gamma": 101.67}, "sites": [["Cs", "2i", 0.1181, 0.2827, 0.0066], ["C", "2i", 0.2065, 0.3638, 0.456], ["C", "2i", 0.2571, 0.9293, 0.5864], ["C", "2i", 0.2931, 0.7377, 0.3568], ["C", "2i", 0.3514, 0.4683, 0.719], ["C", "2i", 0.3652, 0.3637, 0.5685], ["C", "2i", 0.4191, 0.0887, 0.2519], ["C", "2i", 0.446, 0.8552, 0.6095], ["C", "2i", 0.4753, 0.7378, 0.4712], ["O", "2i", 0.1843, 0.0422, 0.678], ["O", "2i", 0.2601, 0.6543, 0.2225], ["N", "2i", 0.0792, 0.3617, 0.3605], ["N", "2i", 0.171, 0.8529, 0.435], ["N", "2i", 0.3044, 0.0368, 0.1374], ["N", "2i", 0.3302, 0.5544, 0.8413], ["H", "2i", 0.0409, 0.8867, 0.3871]], "relaxed_in": "r²SCAN+rVV10", "starting_structure": "a measured one from the Crystallography Open Database"}, "values": {"net_doping_per_cm3": [1e+18, 1e+19, 1e+20, 1e+21], "seebeck_coefficient_microvolt_per_K": {"300 K": [-715, -516, -318, -125], "600 K": [-769, -571, -372, -174], "900 K": [-787, -589, -390, -188]}, "seebeck_coefficient_with_scattering_by_density_of_states_microvolt_per_K": {"300 K": [-704, -506, -309, -131], "600 K": [-779, -580, -382, -188], "900 K": [-800, -601, -402, -202]}, "seebeck_coefficient_by_axis_microvolt_per_K": {"best conducting": {"300 K": [-706, -508, -309, -113], "600 K": [-760, -562, -363, -165], "900 K": [-781, -582, -384, -182]}, "second": {"300 K": [-739, -540, -343, -153], "600 K": [-789, -590, -392, -190], "900 K": [-799, -601, -402, -198]}, "third": {"300 K": [-722, -524, -326, -131], "600 K": [-778, -580, -381, -183], "900 K": [-795, -596, -397, -195]}}, "conductivity_over_relaxation_time_1e18_per_ohm_m_s": {"300 K": [0.0019, 0.019, 0.18, 1.4], "600 K": [0.0011, 0.011, 0.11, 0.99], "900 K": [0.00087, 0.0087, 0.086, 0.78]}, "conductivity_over_relaxation_time_by_axis_1e18_per_ohm_m_s": {"best conducting": {"300 K": [0.0041, 0.041, 0.4, 3.0], "600 K": [0.0023, 0.023, 0.22, 1.9], "900 K": [0.0017, 0.017, 0.16, 1.5]}, "second": {"300 K": [0.0015, 0.015, 0.14, 1.2], "600 K": [0.0011, 0.011, 0.11, 0.98], "900 K": [0.00088, 0.0087, 0.087, 0.81]}, "third": {"300 K": [0.00013, 0.0013, 0.013, 0.1], "600 K": [8.4e-05, 0.00084, 0.0083, 0.074], "900 K": [6.6e-05, 0.00066, 0.0066, 0.061]}}, "fermi_level_above_the_conduction_band_bottom_eV": {"300 K": [-0.17, -0.11, -0.05, 0.02], "600 K": [-0.39, -0.27, -0.15, -0.02], "900 K": [-0.61, -0.43, -0.25, -0.06]}, "conductivity_mass_in_electron_masses": {"300 K": [15, 15, 15, 20], "600 K": [25, 25, 25, 28], "900 K": [32, 32, 33, 36]}, "seebeck_mass_in_electron_masses": {"300 K": [5.6, 5.5, 5.5, 4.7], "600 K": [4.2, 4.2, 4.2, 3.8], "900 K": [3.2, 3.2, 3.2, 2.9]}, "highest_power_factor_over_relaxation_time_1e10_W_per_m_K2_s": {"300 K": 2.7, "600 K": 3.0, "900 K": 2.8}, "doping_at_that_power_factor_per_cm3": {"300 K": 4e+20, "600 K": 8e+20, "900 K": 9e+20}, "seebeck_coefficient_at_that_power_factor_microvolt_per_K": {"300 K": -191, "600 K": -194, "900 K": -198}, "gap_of_these_bands_eV": 2.43}, "ground_state": {"method": "r²SCAN+rVV10", "program": "dft", "energy_above_hull_meV_per_atom": 283, "magnetic_order": "none"}, "notes_on_the_results": {"notes": ["The electrons are so heavy that they may hop rather than move in bands, which the calculation assumes.", "The bands are r²SCAN's, corrected by a fit to HSE06's own levels at 37 k-points. Near the edges the fit misses a point that is left out of it by about 3 meV, on average.", "The bands have a gap of 2.43 eV, against a gap of 1.77 eV in r²SCAN with spin–orbit coupling.", "Within 0.3 eV of their bottom, the conduction bands have minima at Γ (one valley) and at the zone-boundary point k = (0, 0, 0.5) (one valley, 0.11 eV higher). Here k is in the reciprocal axes of the conventional cell. Valleys with a barrier of under 15 meV between them count as one. Where two bands cross, the interpolation can make the crossing look like a valley.", "The sums count the calculated bands' states within 1.2 eV of the band edges, with BoltzTraP2's limit on the Fermi function's argument (fd._FD_XMAX) set to 60. For the second set, our script finds the mean squared velocity at each energy in bins of 0.005 meV, on up to eight randomly shifted k-meshes.", "BoltzTraP2 interpolated the bands from 376 k-points that symmetry leaves distinct, and misses further points near the edges by about 1 meV. The crystal's lattice planes lie up to 8.8 Å apart, so each k-point near a band edge was put on a line of 12 across the zone, at right angles to those planes. As a check, the sums were repeated with lines of half as many, and with a Fourier series that is smoother from one line to the next, each time with other random shifts. That changes the given tables of Seebeck coefficients and conductivities by 1% or less, with a coefficient's size taken as at least 86 μV/K and at most 500.", "The values without an axis are for grains of all orientations side by side. In so low a symmetry the axes are the conductivity's principal ones, which are found anew at each doping and temperature. It can conduct under 5% as well along the third as it does at best, so the coefficient there is of little use."]}, "run_times": {"this_property": ["r²SCAN single point, 2 runs (32 atoms): 8 s (24 k-points) and 13 s (96 k-points) on 16 vCPUs (AMD EPYC).", "r²SCAN single point with band energies, 2 runs (32 atoms, 24 k-points): 17 s (bands at 44 k-points) and 20 s (bands at 117 k-points) on 16 vCPUs (AMD EPYC).", "r²SCAN+SOC single point with band energies, 4 runs (32 atoms, 24 k-points): from 14 s (bands at 7 k-points) to 61 s (bands at 91 k-points) on 16 vCPUs, summing to 2.2 min.", "Gaussian-process model of a hybrid's correction to the bands, 3 runs: 1 s each on 4 vCPUs (Intel Xeon), summing to 3 s.", "HSE06+SOC single point with band energies, 3 runs (32 atoms, 12 k-points, light settings): from 60 s (bands at 9 k-points) to 80 s (bands at 12 k-points) on 32 vCPUs (AMD EPYC), summing to 3.4 min.", "r²SCAN+SOC single point with band energies, 3 runs (32 atoms, 24 k-points, bands at 85 k-points): 3.5 to 3.6 min each on 16 vCPUs (Intel Xeon), summing to 11 min.", "BoltzTraP2, band interpolation and Boltzmann transport, 3 runs (32 atoms, 4 bands): from 6 s (376 irreducible k-points) to 8 s (190 irreducible k-points) on 4 vCPUs (AMD EPYC), summing to 21 s.", "BoltzTraP2, band interpolation and search for valleys (32 atoms, 4 bands, 127 irreducible k-points): 3 s on 4 vCPUs (AMD EPYC).", "Together these used 5.5 vCPU-hours."]}}